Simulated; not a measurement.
{"property": "hyperfine couplings of a paramagnetic defect, as ESR and ENDOR would see them", "host": "hexagonal La₂O₃", "formula": "La2O3", "defect": "F on a site of O next to Ge on a site of La", "symbol": "F_O–Ge_La", "charge": -1, "spin_S": "1/2", "lies_on": "site 2 of O's 2 kinds (4 La at a mean 2.39 Å in the crystal)", "method": "Every coupling is calculated by DFT, and not measured, in the plane-wave PAW program VASP 6.6.1 (a patched build), with the tensors as in Szász, Hornos, Marsman and Gali (Phys. Rev. B 88, 075202). Each is under its method's name: the screened hybrid HSE06; DD-PBE0, an unscreened hybrid with a share of 1/ε∞ = 0.225 of exact exchange (with ε∞ from r²SCAN in our DFT code); the meta-GGA r²SCAN; or the GGA PBEsol. With less exact exchange a trapped carrier tends to spread further. The cell has 120 sites, on r²SCAN's lattice from our DFT code, with the Γ point alone, a cutoff of 400 eV and the PAW files F, Ge_d_GW, La_GW and O. The starting structure and the spin came from an earlier search over sites, shapes and spins, in r²SCAN and HSE06 in our DFT code. HSE06 relaxed it at that spin, aiming at forces under 0.05 eV/Å. Each method was then made self-consistent at that one structure and spin, from HSE06's orbitals. The contact term includes VASP's perturbative term for the core's polarisation at F and O, which VASP finds with a GGA's potential in every method. It leaves out the frozen core's polarisation at Ge and La. No quadrupole coupling is given for La, as the field gradient there depends too much on the PAW file or on spin–orbit coupling. The calculation is scalar-relativistic, with no spin–orbit coupling, and so has no g shift and no orbital term. It has no vibrations either. Nuclear spins, moments and abundances are from EasySpin's table, after Stone (IAEA INDC(NDS)-0658 and 0650).", "lab_check": "For nuclei other than transition-metal guests' own, the method passed its check against 73 measured couplings of 45 centres: HSE06's median error in a coupling's size was 7%, with 65 within 30%. DD-PBE0's was 7%, r²SCAN's 10% and PBEsol's 19%. HSE06's median error in 16 measured quadrupole couplings' sizes was 8%, and 58 of 71 centres had the point group of their source's model. Signs weren't checked, and many of the measured values were read from abstracts or from others' tables. Another 8 measured centres have no finished calculation.", "known_error": "In tests in HSE06 on a few centres, the largest coupling of the atom with the most spin changed by up to 7% in a cell twice as large (5 centres, in SiC, AlN, Si₃N₄ and HfO₂), by up to 3% with a higher cutoff and finer grids (9 centres), and by under 1% when relaxed further (10). In the first two of those tests, weaker couplings changed by up to 11% and 6%. All of those were at the Γ point. For five more centres in smaller cells of InGaZnO₄, In₂O₃ and ZnO, three of them at a mean-value point, the higher cutoff and finer grids changed none by over 4%. In narrower gaps the spin reaches further, and the errors are larger: for Se⁺ in Si, in PBEsol, 512 sites on a mesh changed the nearest Si's coupling by about 20%, and a weaker one by over a factor of two. Each PAW file was tested on a few small radicals or free ions, against all-electron X2C in PySCF in the same functional, with the coupling's operator by our own code. Each isotope below has VASP's error in a for the worst test with s-like spin, and for the worst with pure p or d spin, whose a comes from polarisation alone, where there was such a test. Those errors are percentages of the all-electron HSE06 value, and a positive one lies on the side away from zero. With p or d spin, much of r²SCAN's and PBEsol's difference from HSE06 in a is this error in the core's treatment, so b and the atoms' spins compare the functionals more fairly. The field gradients weren't tested in that way. Quadrupole couplings of B, Zn, Ga, Ge and In may be somewhat off. Searching 61 defects again, with three times the random moves, found a lower state at 7 of their 183 stable charges (4%).", "definitions": "Couplings are for H = S·A·I, with the state's whole spin S, and include the sign of the isotope's magnetic moment. The isotropic part a is the contact term. The axial part b is half of the dipolar principal value of largest size, so an axial tensor has a + 2b along its axis and a − b across it. At g = 2, 28.0 MHz splits a line by 1 mT. Vzz is the electric field gradient's principal value of largest size, and η is |Vxx − Vyy|/|Vzz|. In the methods other than HSE06, b and Vzz are from the principal values whose axes lie nearest to HSE06's. An atom's spin is the net spin, in electrons, of all the space that is nearer to it than to any other atom, so a vacancy's is shared among its neighbours. The parts by angular momentum are those within its PAW sphere, which misses much of a diffuse orbital and can take in some of a neighbour's. Places are in Å from the defect's middle. They and the axes are in the Cartesian frame of the primitive cell below. A small v is a vacancy.", "notes": ["In the search this charge was never the lowest, at any Fermi level in the gap, so it would be seen only out of equilibrium, as after light or irradiation."], "structure_in_HSE06": {"in_words": "One F lies on a 4-fold site of O, with 3 La at 2.45 to 2.50 Å and 3 O at 2.79 to 3.07 Å. One Ge lies 0.87 Å from a 7-fold site of La, with 2 O at 1.93 to 1.99 Å and 1 La at 3.24 Å. Those two atoms are 3.21 Å apart. Of the host's other atoms, these have drawn together: La–O from 3.68 to 2.68 Å.", "atoms_as_element_x_y_z_spin": ["F -1.31 -0.86 0.36 0.01", "Ge 1.31 0.86 -0.36 0.50", "O 0.66 2.60 0.14 0.07", "O 2.63 1.51 -1.69 0.06", "La -3.29 0.37 -0.41 0.00", "La -1.24 -3.19 -0.40 0.00", "La -1.39 -0.88 2.86 0.00", "O 2.97 -1.10 0.32 0.05", "O -3.24 0.28 2.02 0.00", "O -1.31 -3.08 2.06 0.00", "O -3.17 -1.94 -1.83 0.00", "La 2.73 3.77 -0.35 0.01", "La 4.63 0.33 -0.31 0.03", "O -1.65 1.58 -1.96 0.02", "O 0.64 -2.40 -1.96 0.01", "O 0.63 0.24 2.97 0.03", "La 0.61 2.52 -3.31 0.01", "La 0.71 2.57 2.70 0.03", "La 2.59 -0.96 -3.33 0.01", "La -1.31 -0.88 -3.35 0.00", "O 0.66 0.23 -3.96 0.01", "La 2.70 -0.88 2.63 0.03"]}, "spin_on_all_atoms_by_element": {"HSE06": {"F": 0.01, "Ge": 0.5, "La": 0.15, "O": 0.34}, "DD-PBE0": {"F": 0.01, "Ge": 0.49, "La": 0.15, "O": 0.35}, "r²SCAN": {"F": 0.01, "Ge": 0.48, "La": 0.17, "O": 0.35}, "PBEsol": {"F": 0.01, "Ge": 0.43, "La": 0.21, "O": 0.35}}, "isotopes": {"⁷³Ge": {"I": "9/2", "γ/2π_MHz/T": -1.49, "Q_barn": -0.19, "natural_abundance_percent": 7.73, "tests_on_radicals": {"with s-like spin": {"all_electron_a_in_HSE06_MHz": -209, "VASP's_error_percent": {"HSE06": -3, "r²SCAN": -4, "PBEsol": 0}}, "with pure p spin": {"all_electron_a_in_HSE06_MHz": -60.2, "VASP's_error_percent": {"HSE06": -12, "r²SCAN": -18, "PBEsol": 1}}, "VASP's_error_in_b_in_HSE06_percent": -1}}, "¹⁹F": {"I": "1/2", "γ/2π_MHz/T": 40.078, "natural_abundance_percent": 100.0, "tests_on_radicals": {"with s-like spin": {"all_electron_a_in_HSE06_MHz": 999, "VASP's_error_percent": {"HSE06": -1, "r²SCAN": 7, "PBEsol": 0}}, "with pure p spin": {"all_electron_a_in_HSE06_MHz": 153, "VASP's_error_percent": {"HSE06": 32, "r²SCAN": 205, "PBEsol": 59}}, "VASP's_error_in_b_in_HSE06_percent": 1}}, "¹⁷O": {"I": "5/2", "γ/2π_MHz/T": -5.774, "Q_barn": -0.0256, "natural_abundance_percent": 0.038, "tests_on_radicals": {"with s-like spin": {"all_electron_a_in_HSE06_MHz": -275, "VASP's_error_percent": {"HSE06": 3, "r²SCAN": 15, "PBEsol": 6}}, "with pure p spin": {"all_electron_a_in_HSE06_MHz": -58.8, "VASP's_error_percent": {"HSE06": 5, "r²SCAN": 69, "PBEsol": 19}}, "VASP's_error_in_b_in_HSE06_percent": 2}}, "¹³⁹La": {"I": "7/2", "γ/2π_MHz/T": 6.061, "Q_barn": 0.2, "natural_abundance_percent": 99.91, "tests_on_radicals": {"with pure d spin": "none", "with s-like spin": {"all_electron_a_in_HSE06_MHz": 2920, "VASP's_error_percent": {"HSE06": -8, "r²SCAN": -11, "PBEsol": -17}}, "VASP's_error_in_b_in_HSE06_percent": -2}}}, "about_the_shells": "No symmetry was imposed on the runs. The approximate point group has those of the crystal's operations that keep the nearby atoms within 0.07 Å (0.2 Å in a flexible network, if its bonds match), and the main spins and their couplings within 15%, in HSE06 or on a mesh if one was run. Spins and tensors are averaged over it, since the supercell and its k-point often have less symmetry than the defect. Where they split like nuclei by more than that, the group found is too low. A shell is the nuclei of one element that lie about as far from the defect's middle and whose principal values match within about 5% of the largest, by symmetry or by chance. Its values are their mean, and its place, neighbours and axis are those of one of them. Only the defect's own atoms, those with the most spin and the most strongly coupled are given, and none that lies nearly as close to the defect's image in the next cell. The values are for one frozen structure, whose spin can be gathered on fewer atoms than ESR finds. A real centre that hops or tunnels between like distortions shows their average, and one on another of the host's sites may differ.", "approximate_point_group": "C1", "shells": [{"nucleus": "⁷³Ge", "count": 1, "role": "the defect's own and the one with the most spin in HSE06", "place_Å": "1.31 0.86 -0.36", "neighbours": "2 O at 1.93 to 1.99 Å and 1 La at 3.24 Å", "spin_on_each_atom": {"HSE06": 0.497, "DD-PBE0": 0.492, "r²SCAN": 0.479, "PBEsol": 0.43}, "spin_in_its_sphere_in_HSE06": {"s": -0.002, "p": 0.232, "d": 0.003}, "isotropic_a_MHz": {"HSE06": 44.0, "DD-PBE0": 44.5, "r²SCAN": 35.7, "PBEsol": 27.8}, "axial_b_MHz": {"HSE06": -26.5, "DD-PBE0": -26.3, "r²SCAN": -26.6, "PBEsol": -22.7}, "principal_values_in_HSE06_MHz": [71.8, 69.3, -9.05], "axis_of_b_in_HSE06": "0.64 0.13 0.75", "quadrupole_coupling_eQVzz/h_MHz": {"HSE06": 49.3, "DD-PBE0": 48.6, "r²SCAN": 48.8, "PBEsol": 37.3}, "η_in_HSE06": 0.92}, {"nucleus": "¹⁹F", "count": 1, "role": "the defect's own", "place_Å": "-1.31 -0.86 0.36", "from_the_nearest_atom_with_the_most_spin_Å": 3.21, "neighbours": "3 La at 2.45 to 2.50 Å and 2 O at 2.79 to 2.80 Å", "spin_on_each_atom": {"HSE06": 0.006, "DD-PBE0": 0.006, "r²SCAN": 0.005, "PBEsol": 0.006}, "spin_in_its_sphere_in_HSE06": {"p": 0.001}, "isotropic_a_MHz": {"HSE06": 14.1, "DD-PBE0": 14.6, "r²SCAN": 13.2, "PBEsol": 15.2}, "core's_part_of_a_in_HSE06_MHz": -1.57, "axial_b_MHz": {"HSE06": 3.85, "DD-PBE0": 3.89, "r²SCAN": 4.02, "PBEsol": 3.94}, "principal_values_in_HSE06_MHz": [21.8, 10.5, 10.0], "axis_of_b_in_HSE06": "0.64 0.49 -0.59"}, {"nucleus": "¹⁷O", "count": 1, "place_Å": "0.66 2.60 0.14", "from_the_nearest_atom_with_the_most_spin_Å": 1.93, "neighbours": "1 Ge at 1.93 Å and 3 La at 2.37 to 2.56 Å", "spin_on_each_atom": {"HSE06": 0.073, "DD-PBE0": 0.074, "r²SCAN": 0.075, "PBEsol": 0.071}, "spin_in_its_sphere_in_HSE06": {"s": 0.001, "p": 0.046}, "isotropic_a_MHz": {"HSE06": -8.31, "DD-PBE0": -7.8, "r²SCAN": -14.2, "PBEsol": -3.54}, "core's_part_of_a_in_HSE06_MHz": 8.18, "axial_b_MHz": {"HSE06": -10.3, "DD-PBE0": -10.3, "r²SCAN": -10.5, "PBEsol": -9.45}, "principal_values_in_HSE06_MHz": [-28.9, 2.35, 1.68], "axis_of_b_in_HSE06": "0.74 -0.35 0.58", "quadrupole_coupling_eQVzz/h_MHz": {"HSE06": -2.67, "DD-PBE0": -2.65, "r²SCAN": -2.68, "PBEsol": -2.47}, "η_in_HSE06": 0.45}, {"nucleus": "¹⁷O", "count": 1, "place_Å": "2.97 -1.10 0.32", "from_the_nearest_atom_with_the_most_spin_Å": 2.65, "neighbours": "3 La at 2.25 to 2.34 Å", "spin_on_each_atom": {"HSE06": 0.052, "DD-PBE0": 0.052, "r²SCAN": 0.052, "PBEsol": 0.052}, "spin_in_its_sphere_in_HSE06": {"s": 0.001, "p": 0.028}, "isotropic_a_MHz": {"HSE06": -9.65, "DD-PBE0": -9.39, "r²SCAN": -11.3, "PBEsol": -6.76}, "core's_part_of_a_in_HSE06_MHz": 4.7, "axial_b_MHz": {"HSE06": -6.11, "DD-PBE0": -6.12, "r²SCAN": -6.35, "PBEsol": -5.68}, "principal_values_in_HSE06_MHz": [-21.9, -3.88, -3.2], "axis_of_b_in_HSE06": "-0.39 0.90 0.19", "quadrupole_coupling_eQVzz/h_MHz": {"HSE06": -1.29, "DD-PBE0": -1.31, "r²SCAN": -1.34, "PBEsol": -1.33}, "η_in_HSE06": 0.83}, {"nucleus": "¹³⁹La", "count": 1, "place_Å": "-1.38 3.68 -0.40", "from_the_nearest_atom_with_the_most_spin_Å": 3.9, "neighbours": "7 O at 2.35 to 2.81 Å", "spin_on_each_atom": {"HSE06": 0.005, "DD-PBE0": 0.005, "r²SCAN": 0.007, "PBEsol": 0.008}, "spin_in_its_sphere_in_HSE06": {"p": 0.001, "d": 0.003, "f": 0.001}, "isotropic_a_MHz": {"HSE06": 15.8, "DD-PBE0": 16.1, "r²SCAN": 18.7, "PBEsol": 19.5}, "axial_b_MHz": {"HSE06": 1.91, "DD-PBE0": 1.94, "r²SCAN": 2.03, "PBEsol": 2.16}, "principal_values_in_HSE06_MHz": [19.6, 14.1, 13.7], "axis_of_b_in_HSE06": "0.90 -0.28 0.32"}, {"nucleus": "¹⁷O", "count": 1, "place_Å": "2.63 1.51 -1.69", "from_the_nearest_atom_with_the_most_spin_Å": 1.99, "neighbours": "1 Ge at 1.99 Å and 5 La at 2.63 to 2.96 Å", "spin_on_each_atom": {"HSE06": 0.056, "DD-PBE0": 0.056, "r²SCAN": 0.058, "PBEsol": 0.054}, "spin_in_its_sphere_in_HSE06": {"s": 0.001, "p": 0.027}, "isotropic_a_MHz": {"HSE06": -4.45, "DD-PBE0": -4.08, "r²SCAN": -10.1, "PBEsol": -0.63}, "core's_part_of_a_in_HSE06_MHz": 4.9, "axial_b_MHz": {"HSE06": -6.77, "DD-PBE0": -6.78, "r²SCAN": -6.49, "PBEsol": -6.1}, "principal_values_in_HSE06_MHz": [-18.0, 2.45, 2.18], "axis_of_b_in_HSE06": "0.59 0.22 0.77", "quadrupole_coupling_eQVzz/h_MHz": {"HSE06": -3.26, "DD-PBE0": -3.23, "r²SCAN": -3.34, "PBEsol": -3.02}, "η_in_HSE06": 0.18}, {"nucleus": "¹³⁹La", "count": 1, "place_Å": "2.70 -0.88 2.63", "from_the_nearest_atom_with_the_most_spin_Å": 3.72, "neighbours": "7 O at 2.34 to 3.10 Å", "spin_on_each_atom": {"HSE06": 0.032, "DD-PBE0": 0.032, "r²SCAN": 0.033, "PBEsol": 0.04}, "spin_in_its_sphere_in_HSE06": {"p": 0.001, "d": 0.007, "f": 0.003}, "isotropic_a_MHz": {"HSE06": 9.76, "DD-PBE0": 9.85, "r²SCAN": 10.3, "PBEsol": 14.1}, "axial_b_MHz": {"HSE06": 3.12, "DD-PBE0": 3.2, "r²SCAN": 3.52, "PBEsol": 3.46}, "principal_values_in_HSE06_MHz": [16.0, 6.82, 6.45], "axis_of_b_in_HSE06": "-0.16 0.85 -0.50"}, {"nucleus": "¹⁷O", "count": 1, "place_Å": "-1.65 1.58 -1.96", "from_the_nearest_atom_with_the_most_spin_Å": 3.44, "neighbours": "5 La at 2.39 to 2.85 Å", "spin_on_each_atom": {"HSE06": 0.023, "DD-PBE0": 0.023, "r²SCAN": 0.024, "PBEsol": 0.023}, "spin_in_its_sphere_in_HSE06": {"s": 0.001, "p": 0.011}, "isotropic_a_MHz": {"HSE06": -9.18, "DD-PBE0": -9.02, "r²SCAN": -10.3, "PBEsol": -7.2}, "core's_part_of_a_in_HSE06_MHz": 1.77, "axial_b_MHz": {"HSE06": -2.23, "DD-PBE0": -2.25, "r²SCAN": -2.59, "PBEsol": -2.27}, "principal_values_in_HSE06_MHz": [-13.6, -7.0, -6.91], "axis_of_b_in_HSE06": "0.76 -0.38 0.53", "quadrupole_coupling_eQVzz/h_MHz": {"HSE06": 1.54, "DD-PBE0": 1.52, "r²SCAN": 1.35, "PBEsol": 1.36}, "η_in_HSE06": 0.22}], "agreement_between_methods": {"about": "Each is against HSE06. The overlap is 1 − Σ|s − s′|/Σ(|s| + |s′|) over all atoms, and is 1 where their spins are the same. The counts and the mean are over the shells above that have a principal value of 5 MHz or more in HSE06, and the mean is of the changes' sizes, in the principal value whose axis lies nearest to that of HSE06's largest. DD-PBE0 has nearly HSE06's share of exact exchange in this host, so their agreement is little test.", "DD-PBE0": {"overlap_of_the_atoms'_spins": 0.99, "shells_with_the_same_sign_of_a": "8 of 8", "same_strongest_shell": true, "mean_change_in_the_largest_principal_value_percent": 1}, "r²SCAN": {"overlap_of_the_atoms'_spins": 0.98, "shells_with_the_same_sign_of_a": "8 of 8", "same_strongest_shell": true, "mean_change_in_the_largest_principal_value_percent": 14}, "PBEsol": {"overlap_of_the_atoms'_spins": 0.93, "shells_with_the_same_sign_of_a": "8 of 8", "same_strongest_shell": true, "mean_change_in_the_largest_principal_value_percent": 21}}, "host_crystal": {"space_group": "P-3m1", "primitive_cell_Å": ["3.9352 0.0000 0.0000", "-1.9676 3.4080 0.0000", "0.0000 0.0000 6.1270"], "supercell_matrix": [[2, 4, 0], [2, -2, 0], [-1, -2, -2]], "nearest_image_Å": 13.6}, "run_times": ["a rough start in PBEsol or PBEsol+U, an HSE06 relaxation, and the couplings in HSE06 and then in the three other methods, in VASP (120 atoms): 8,393 s on 16 vCPUs (Intel Xeon)."]}